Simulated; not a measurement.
{"series": "Ions by the loss of Me from SnMeX3, in the gas", "what_changes": "the ligand X", "about": "These values are gathered from the members' own records, and the series may have further members that aren't given here. A pair of members is compared in the methods that have both. The methods disagree on it if two put it in opposite orders, each by more than any stated margin, and it's otherwise too close to tell if one is within that margin. Signs are counted likewise. A percentage is null where the mean size is within the margin. Agreement between methods doesn't show that they're right.", "quantities": [{"quantity": "the threshold at 0 K of dissociative attachment, with the electron on what is lost, in eV", "methods_and_checks": ["A threshold is the least energy that an electron has to bring for the parts at rest, with no barrier or resonance calculated, and a negative one means that the step gives out energy. Single points in PySCF, in a triple-zeta basis with diffuse functions (quadruple zeta for CCSD(T)), on ωB97X-D3(BJ) structures, with a shared spin–orbit shift and, unless the value is vertical, zero-point energy. A member may never have been made. Each ion has the lowest form that any start reached. Other isomers weren't searched for, and may lie lower. Thresholds of attachment aren't checked against measurements."], "members": [{"member": "e⁻ + SnH3Me → SnH3 + CH3⁻ (X = H)", "ωB97M-V": 2.87, "PBE0-D3(BJ)": 2.91, "r²SCAN-D4": 2.79, "B2GP-PLYP-D3(BJ)": 2.93, "CCSD(T)": 2.87}, {"member": "e⁻ + SnMeF3 → SnF3 + CH3⁻ (X = F)", "ωB97M-V": 3.0, "PBE0-D3(BJ)": 3.03, "r²SCAN-D4": 2.88, "B2GP-PLYP-D3(BJ)": 3.07, "CCSD(T)": 3.08}, {"member": "e⁻ + SnMeCl3 → SnCl3 + CH3⁻ (X = Cl)", "ωB97M-V": 2.86, "PBE0-D3(BJ)": 2.87, "r²SCAN-D4": 2.73, "B2GP-PLYP-D3(BJ)": 2.9, "CCSD(T)": 2.91}, {"member": "e⁻ + SnMeBr3 → SnBr3 + CH3⁻ (X = Br)", "ωB97M-V": 2.74, "PBE0-D3(BJ)": 2.74, "r²SCAN-D4": 2.6, "B2GP-PLYP-D3(BJ)": 2.76, "CCSD(T)": 2.77}, {"member": "e⁻ + SnMeI3 → SnI3 + CH3⁻ (X = I)", "ωB97M-V": 2.6, "PBE0-D3(BJ)": 2.59, "r²SCAN-D4": 2.44, "B2GP-PLYP-D3(BJ)": 2.59, "CCSD(T)": 2.59}, {"member": "e⁻ + SnMe(NH2)3 → Sn(NH2)3 + CH3⁻ (X = NH2, amido)", "ωB97M-V": 2.76, "PBE0-D3(BJ)": 2.74, "r²SCAN-D4": 2.54, "B2GP-PLYP-D3(BJ)": 2.78, "CCSD(T)": 2.8}, {"member": "e⁻ + SnMe(NMe2)3 → Sn(NMe2)3 + CH3⁻ (X = NMe2, dimethylamido)", "ωB97M-V": 2.67, "PBE0-D3(BJ)": 2.59, "r²SCAN-D4": 2.31, "B2GP-PLYP-D3(BJ)": 2.64}, {"member": "e⁻ + SnMe(OH)3 → Sn(OH)3 + CH3⁻ (X = OH, hydroxo)", "ωB97M-V": 2.89, "PBE0-D3(BJ)": 2.9, "r²SCAN-D4": 2.73, "B2GP-PLYP-D3(BJ)": 2.93, "CCSD(T)": 2.94}, {"member": "e⁻ + SnMe(OMe)3 → Sn(OMe)3 + CH3⁻ (X = OMe, methoxo)", "ωB97M-V": 2.84, "PBE0-D3(BJ)": 2.82, "r²SCAN-D4": 2.61, "B2GP-PLYP-D3(BJ)": 2.86}], "agreement": {"margin": 0.05, "all methods": {"on_each_member's_sign": {"agree": 9, "disagree": 0}, "on_each_pair's_order": {"agree": 27, "disagree": 2, "too_close_to_tell": 7}}, "PBE0-D3(BJ) against ωB97M-V": {"on_each_member's_sign": {"agree": 9, "disagree": 0}, "on_each_pair's_order": {"agree": 28, "disagree": 0, "too_close_to_tell": 8}, "mean_difference": -0.00444, "mean_absolute_difference_as_percent_of_the_mean_size": 0.9, "mean_absolute_difference_in_changes_between_members_as_percent_of_their_mean_size": 27.1}, "r²SCAN-D4 against ωB97M-V": {"on_each_member's_sign": {"agree": 9, "disagree": 0}, "on_each_pair's_order": {"agree": 27, "disagree": 1, "too_close_to_tell": 8}, "mean_difference": -0.178, "mean_absolute_difference_as_percent_of_the_mean_size": 6.3, "mean_absolute_difference_in_changes_between_members_as_percent_of_their_mean_size": 63.0}, "B2GP-PLYP-D3(BJ) against ωB97M-V": {"on_each_member's_sign": {"agree": 9, "disagree": 0}, "on_each_pair's_order": {"agree": 28, "disagree": 0, "too_close_to_tell": 8}, "mean_difference": 0.0256, "mean_absolute_difference_as_percent_of_the_mean_size": 1.2, "mean_absolute_difference_in_changes_between_members_as_percent_of_their_mean_size": 25.6}, "CCSD(T) against ωB97M-V": {"on_each_member's_sign": {"agree": 7, "disagree": 0}, "on_each_pair's_order": {"agree": 17, "disagree": 0, "too_close_to_tell": 4}, "mean_difference": 0.0343, "mean_absolute_difference_as_percent_of_the_mean_size": 1.3, "mean_absolute_difference_in_changes_between_members_as_percent_of_their_mean_size": 24.2}}}, {"quantity": "the threshold at 0 K of dissociative ionisation, in eV", "methods_and_checks": ["A threshold is the least energy that an electron has to bring for the parts at rest, with no barrier or resonance calculated, and a negative one means that the step gives out energy. Single points in PySCF, in a triple-zeta basis with diffuse functions (quadruple zeta for CCSD(T)), on ωB97X-D3(BJ) structures, with a shared spin–orbit shift and, unless the value is vertical, zero-point energy. A member may never have been made. Each ion has the lowest form that any start reached. Other isomers weren't searched for, and may lie lower. The check that follows covers only the members that are marked as within it. On 16 measured thresholds of dissociative ionisation (of halomethanes, three hydrides and three carbonyls), ωB97M-V is off by a mean of 0.25 eV (2.1%), which passes the limit of 3% that was set beforehand, as do its trends."], "members": [{"member": "e⁻ + SnH3Me → SnH3⁺ + CH3 + 2 e⁻ (X = H)", "ωB97M-V": 10.48, "PBE0-D3(BJ)": 10.47, "r²SCAN-D4": 10.4, "B2GP-PLYP-D3(BJ)": 10.44, "CCSD(T)": 10.54}, {"member": "e⁻ + SnMeF3 → SnF3⁺ + CH3 + 2 e⁻ (X = F)", "ωB97M-V": 13.2, "PBE0-D3(BJ)": 13.12, "r²SCAN-D4": 12.96, "B2GP-PLYP-D3(BJ)": 13.18, "CCSD(T)": 13.22}, {"member": "e⁻ + SnMeCl3 → SnCl3⁺ + CH3 + 2 e⁻ (X = Cl)", "ωB97M-V": 11.59, "PBE0-D3(BJ)": 11.5, "r²SCAN-D4": 11.38, "B2GP-PLYP-D3(BJ)": 11.53, "CCSD(T)": 11.6}, {"member": "e⁻ + SnMeBr3 → SnBr3⁺ + CH3 + 2 e⁻ (X = Br)", "ωB97M-V": 11.05, "PBE0-D3(BJ)": 10.93, "r²SCAN-D4": 10.8, "B2GP-PLYP-D3(BJ)": 10.94, "CCSD(T)": 11.04}, {"member": "e⁻ + SnMeI3 → SnI3⁺ + CH3 + 2 e⁻ (X = I)", "ωB97M-V": 10.39, "PBE0-D3(BJ)": 10.23, "r²SCAN-D4": 10.08, "B2GP-PLYP-D3(BJ)": 10.19, "CCSD(T)": 10.29}, {"member": "e⁻ + SnMe(NH2)3 → Sn(NH2)3⁺ + CH3 + 2 e⁻ (X = NH2, amido)", "note": "Sn(NH2)3⁺ keeps 2 imaginary modes, of up to 77i cm⁻¹, which pushing the atoms that way didn't remove.", "ωB97M-V": 9.37, "PBE0-D3(BJ)": 9.28, "r²SCAN-D4": 9.19, "B2GP-PLYP-D3(BJ)": 9.31, "CCSD(T)": 9.44}, {"member": "e⁻ + SnMe(NMe2)3 → Sn(NMe2)3⁺ + CH3 + 2 e⁻ (X = NMe2, dimethylamido)", "ωB97M-V": 9.0, "PBE0-D3(BJ)": 8.86, "r²SCAN-D4": 8.7, "B2GP-PLYP-D3(BJ)": 8.82}, {"member": "e⁻ + SnMe(OH)3 → Sn(OH)3⁺ + CH3 + 2 e⁻ (X = OH, hydroxo)", "ωB97M-V": 11.01, "PBE0-D3(BJ)": 10.89, "r²SCAN-D4": 10.75, "B2GP-PLYP-D3(BJ)": 10.93, "CCSD(T)": 11.02}, {"member": "e⁻ + SnMe(OMe)3 → Sn(OMe)3⁺ + CH3 + 2 e⁻ (X = OMe, methoxo)", "ωB97M-V": 10.52, "PBE0-D3(BJ)": 10.38, "r²SCAN-D4": 10.18, "B2GP-PLYP-D3(BJ)": 10.34}], "agreement": {"margin": 0.05, "all methods": {"on_each_member's_sign": {"agree": 9, "disagree": 0}, "on_each_pair's_order": {"agree": 34, "disagree": 0, "too_close_to_tell": 2}}, "PBE0-D3(BJ) against ωB97M-V": {"on_each_member's_sign": {"agree": 9, "disagree": 0}, "on_each_pair's_order": {"agree": 34, "disagree": 0, "too_close_to_tell": 2}, "mean_difference": -0.106, "mean_absolute_difference_as_percent_of_the_mean_size": 1.0, "mean_absolute_difference_in_changes_between_members_as_percent_of_their_mean_size": 3.6}, "r²SCAN-D4 against ωB97M-V": {"on_each_member's_sign": {"agree": 9, "disagree": 0}, "on_each_pair's_order": {"agree": 34, "disagree": 0, "too_close_to_tell": 2}, "mean_difference": -0.241, "mean_absolute_difference_as_percent_of_the_mean_size": 2.2, "mean_absolute_difference_in_changes_between_members_as_percent_of_their_mean_size": 6.4}, "B2GP-PLYP-D3(BJ) against ωB97M-V": {"on_each_member's_sign": {"agree": 9, "disagree": 0}, "on_each_pair's_order": {"agree": 34, "disagree": 0, "too_close_to_tell": 2}, "mean_difference": -0.103, "mean_absolute_difference_as_percent_of_the_mean_size": 1.0, "mean_absolute_difference_in_changes_between_members_as_percent_of_their_mean_size": 5.6}, "CCSD(T) against ωB97M-V": {"on_each_member's_sign": {"agree": 7, "disagree": 0}, "on_each_pair's_order": {"agree": 20, "disagree": 0, "too_close_to_tell": 1}, "mean_difference": 0.00857, "mean_absolute_difference_as_percent_of_the_mean_size": 0.4, "mean_absolute_difference_in_changes_between_members_as_percent_of_their_mean_size": 4.6}}}, {"quantity": "the threshold at 0 K of dissociative attachment, with the electron on what remains, in eV", "methods_and_checks": ["A threshold is the least energy that an electron has to bring for the parts at rest, with no barrier or resonance calculated, and a negative one means that the step gives out energy. Single points in PySCF, in a triple-zeta basis with diffuse functions (quadruple zeta for CCSD(T)), on ωB97X-D3(BJ) structures, with a shared spin–orbit shift and, unless the value is vertical, zero-point energy. A member may never have been made. Each ion has the lowest form that any start reached. Other isomers weren't searched for, and may lie lower. Thresholds of attachment aren't checked against measurements."], "members": [{"member": "e⁻ + SnH3Me → SnH3⁻ + CH3 (X = H)", "ωB97M-V": 1.06, "PBE0-D3(BJ)": 1.01, "r²SCAN-D4": 0.81, "B2GP-PLYP-D3(BJ)": 1.06, "CCSD(T)": 1.04}, {"member": "e⁻ + SnMeF3 → SnF3⁻ + CH3 (X = F)", "ωB97M-V": -1.09, "PBE0-D3(BJ)": -1.06, "r²SCAN-D4": -1.22, "B2GP-PLYP-D3(BJ)": -1.17, "CCSD(T)": -1.05}, {"member": "e⁻ + SnMeCl3 → SnCl3⁻ + CH3 (X = Cl)", "ωB97M-V": -1.17, "PBE0-D3(BJ)": -1.19, "r²SCAN-D4": -1.37, "B2GP-PLYP-D3(BJ)": -1.28, "CCSD(T)": -1.17}, {"member": "e⁻ + SnMeBr3 → SnBr3⁻ + CH3 (X = Br)", "ωB97M-V": -1.22, "PBE0-D3(BJ)": -1.25, "r²SCAN-D4": -1.43, "B2GP-PLYP-D3(BJ)": -1.33, "CCSD(T)": -1.24}, {"member": "e⁻ + SnMeI3 → SnI3⁻ + CH3 (X = I)", "ωB97M-V": -1.26, "PBE0-D3(BJ)": -1.29, "r²SCAN-D4": -1.46, "B2GP-PLYP-D3(BJ)": -1.33, "CCSD(T)": -1.26}, {"member": "e⁻ + SnMe(NH2)3 → Sn(NH2)3⁻ + CH3 (X = NH2, amido)", "ωB97M-V": 0.81, "PBE0-D3(BJ)": 0.8, "r²SCAN-D4": 0.57, "B2GP-PLYP-D3(BJ)": 0.73, "CCSD(T)": 0.77}, {"member": "e⁻ + SnMe(NMe2)3 → Sn(NMe2)3⁻ + CH3 (X = NMe2, dimethylamido)", "ωB97M-V": 0.42, "PBE0-D3(BJ)": 0.41, "r²SCAN-D4": 0.12, "B2GP-PLYP-D3(BJ)": 0.37}, {"member": "e⁻ + SnMe(OH)3 → Sn(OH)3⁻ + CH3 (X = OH, hydroxo)", "ωB97M-V": -0.06, "PBE0-D3(BJ)": -0.04, "r²SCAN-D4": -0.24, "B2GP-PLYP-D3(BJ)": -0.14, "CCSD(T)": -0.06}, {"member": "e⁻ + SnMe(OMe)3 → Sn(OMe)3⁻ + CH3 (X = OMe, methoxo)", "ωB97M-V": -0.23, "PBE0-D3(BJ)": -0.22, "r²SCAN-D4": -0.43, "B2GP-PLYP-D3(BJ)": -0.27}], "agreement": {"margin": 0.05, "all methods": {"on_each_member's_sign": {"agree": 8, "disagree": 0, "too_close_to_tell": 1}, "on_each_pair's_order": {"agree": 33, "disagree": 0, "too_close_to_tell": 3}}, "PBE0-D3(BJ) against ωB97M-V": {"on_each_member's_sign": {"agree": 8, "disagree": 0, "too_close_to_tell": 1}, "on_each_pair's_order": {"agree": 34, "disagree": 0, "too_close_to_tell": 2}, "mean_difference": -0.01, "mean_absolute_difference_as_percent_of_the_mean_size": 2.9, "mean_absolute_difference_in_changes_between_members_as_percent_of_their_mean_size": 2.9}, "r²SCAN-D4 against ωB97M-V": {"on_each_member's_sign": {"agree": 9, "disagree": 0}, "on_each_pair's_order": {"agree": 34, "disagree": 0, "too_close_to_tell": 2}, "mean_difference": -0.212, "mean_absolute_difference_as_percent_of_the_mean_size": 26.1, "mean_absolute_difference_in_changes_between_members_as_percent_of_their_mean_size": 5.0}, "B2GP-PLYP-D3(BJ) against ωB97M-V": {"on_each_member's_sign": {"agree": 9, "disagree": 0}, "on_each_pair's_order": {"agree": 33, "disagree": 0, "too_close_to_tell": 3}, "mean_difference": -0.0689, "mean_absolute_difference_as_percent_of_the_mean_size": 8.5, "mean_absolute_difference_in_changes_between_members_as_percent_of_their_mean_size": 3.7}, "CCSD(T) against ωB97M-V": {"on_each_member's_sign": {"agree": 7, "disagree": 0}, "on_each_pair's_order": {"agree": 19, "disagree": 0, "too_close_to_tell": 2}, "mean_difference": -0.00571, "mean_absolute_difference_as_percent_of_the_mean_size": 1.8, "mean_absolute_difference_in_changes_between_members_as_percent_of_their_mean_size": 2.5}}}]}